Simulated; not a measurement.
{"formula": "NdZn2", "space_group": "Imma", "property": "Bader charges", "method": {"name": "r²SCAN, with Bader's analysis of the density", "program": "our DFT code", "known_error": "In our tests on ten compounds of lanthanides with 4f in the core, our DFT code's charge on the lanthanide was 0.03 to 0.08 e higher than VASP's, and no other element's differed by more."}, "notes": ["A Bader charge is not an oxidation state: in a salt it's usually smaller, and in an alloy it also counts how the atoms share the space.", "Our own script averages the atoms' charges, and gives any maximum of the density on a bond between two like atoms of a non-metal or metalloid to those atoms.", "Electrons between the atoms, as in an electride, count as an atom's unless the density has a maximum there.", "The remaining notes are on the crystal's structure and ground state.", "Nd is calculated as trivalent, with its 4f electrons held in the core, so their moment and levels are left out. Its PAW file is pslibrary's, regenerated with an added f projector that was set by agreement with VASP."], "caution": "The crystal's structure or ground state is in some doubt; see the notes after the results.", "structure": {"cell": {"a": 4.572, "b": 7.437, "c": 7.453}, "sites": [["Nd", "4e", 0, 0.25, 0.0383], ["Zn", "8h", 0, 0.0561, 0.665]], "relaxed_in": "r²SCAN", "starting_structure": "a measured one from the Crystallography Open Database"}, "values": {"mean_charges_e": {"Nd": 1.35, "Zn": -0.68}, "mean_basin_volumes_Å3": {"Nd": 21.9, "Zn": 20.7}}, "ground_state": {"method": "r²SCAN", "program": "our DFT code", "energy_above_hull_meV_per_atom": 0, "magnetic_order_without_4f_moments": "none"}, "notes_on_the_results": {"notes": ["The remaining notes are on the crystal's structure and ground state.", "Learned potentials relaxed some other structures of this formula and put them higher, and DFT didn't calculate them, so one may still be lower."]}, "run_times": {"this_property": ["Our DFT code, r²SCAN single point with Bader charges (6 atoms, 768 k-points): 22 s on 4 vCPUs (AMD EPYC)."]}}